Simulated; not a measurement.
{"series": "interstitial O in a stack of Hf₀.₅Zr₀.₅O₂/SiO₂ on Si(001), by its depth at interface 3, the second interface of SiO₂ with Hf₀.₅Zr₀.₅O₂", "what_changes": "its depth, and with it the local bonds and strain, and the potential of any built-in field, which in a glass is an accident of this small cell", "about": "These values are gathered from the members' own records, and the series may have further members that aren't given here. A pair of members is compared in the methods that have both. The methods disagree on it if two put it in opposite orders, each by more than any stated margin, and it's otherwise too close to tell if one is within that margin. Signs are counted likewise. A percentage is null where the mean size is within the margin. Agreement between methods doesn't show that they're right.", "quantities": [{"quantity": "the formation energy of charge −2, in eV, with atoms exchanged with their elements and the Fermi level at the valence edge of Si", "methods_and_checks": ["Plane-wave PAW DFT, with waves that fade out about a cutoff of 510 eV and end at 561, the one k-point (¼, ¼, ¼) and 0.01 eV of Gaussian smearing. The meta-GGA r²SCAN and the screened hybrid HSE06 each relaxed all the atoms, at a fixed lattice. Each cell is a periodic stack of 200 to 350 atoms or so, and a charge's images are corrected for in a model of layered dielectrics. Each charge has the lowest form that a search found near that site with the charge kept at the defect. Where a level lies outside the stack's gap, one of its charges is only metastable, and may lie several eV over a form that gives its carrier to the bands. A layer's band edges are calculated apart, in the same functional on a k-mesh, and lined up by the potential at its inner atoms. They are the bulk material's, and lack a thin layer's confinement, though a monolayer's are those of the lone sheet. A crystal's have r²SCAN's shift from spin–orbit coupling, which nothing else has, and a glass's lie in the tails of its bands. Against 10 measured levels of dangling bonds at Si and SiC under SiO₂, HSE06 was 0.58 eV off on average (28% of the gap). That failed our check, as it did no better between like cases than predicting no change. On Si its +1/0 levels were on average 0.31 eV too low (28%), and its 0/−1 levels 0.13 eV too high (12%). On SiC those of a C adatom over a second-layer C, which may not be the measured centre, were 2.01 eV too high (62%). Against 46 measured levels of main-group defects in bulk crystals, placed in the middle of such stacks' channels, HSE06 gave a value for 43, and was 0.13 eV off on average (7% of the gap). That missed our marks, but beat predicting no change between like cases. Against 24 measured levels of transition metals placed likewise, HSE06 was 0.18 eV off on average (13% of the gap). That passed our check. Against 9 measured levels in insulators, which are less surely assigned, HSE06 gave a value for 7, and was 0.54 eV off on average (8% of the insulator's calculated gap), mostly too low. That missed our marks, but beat predicting no change between like cases. Against 36 measured valence offsets at insulators, HSE06 was 0.73 eV off on average (36% of their size), mostly too low. That missed our marks, but beat predicting no change between like cases. HSE06's isotropic hyperfine couplings were a median of 22% from 9 measured ones. That missed our marks, but beat predicting no change between like cases."], "members": [{"member": "4.6 Å into the amorphous Hf₀.₅Zr₀.₅O₂ from interface 3, the second interface of SiO₂ with Hf₀.₅Zr₀.₅O₂ (started beside O193)", "note": "In charge −2 the atoms ended in different forms in HSE06 and r²SCAN, so part of their difference is one of structure. A cell of twice the area moves HSE06's energy of charge −2 by +0.20 eV, so the values aren't converged to better than that.", "HSE06": -2.64, "HISS": -2.46}, {"member": "3.7 Å into the amorphous Hf₀.₅Zr₀.₅O₂ from interface 3, the second interface of SiO₂ with Hf₀.₅Zr₀.₅O₂ (started beside O159)", "note": "In HSE06 these atoms have left their sites in the clean stack, by up to 1.6 Å: in charge −2, O137. The energies and levels of such a charge include that rearrangement. In charge −2 the atoms ended in different forms in HSE06 and r²SCAN, so part of their difference is one of structure. In HSE06's charge −2 the stack has rebonded well beyond the defect, and an atom over 5 Å away has moved by over 1 Å. Its energy and levels include that rearrangement. In HSE06's charge −2 the added atom has displaced one of the stack's own, which leaves O137 as the interstitial. A cell of twice the area moves HSE06's energy of charge 0 by -0.21 eV and −2 by -0.24 eV, so the values aren't converged to better than that.", "HSE06": -2.48, "HISS": -2.34}, {"member": "3.3 Å into the amorphous Hf₀.₅Zr₀.₅O₂ from interface 3, the second interface of SiO₂ with Hf₀.₅Zr₀.₅O₂ (started beside O240)", "note": "In charge −2 the atoms ended in different forms in HSE06 and r²SCAN, so part of their difference is one of structure. In HSE06's charge −2 the stack has rebonded well beyond the defect, and an atom over 5 Å away has moved by over 1 Å. Its energy and levels include that rearrangement. In HSE06's charge −2 the added atom has pushed one of the stack's own over 2 Å away. The place given is the added atom's, and the trap may lie several Å from it. A cell of twice the area moves HSE06's energy of charge −2 by -0.25 eV, so the values aren't converged to better than that.", "HSE06": -2.49, "HISS": -2.33}, {"member": "3.2 Å into the amorphous Hf₀.₅Zr₀.₅O₂ from interface 3, the second interface of SiO₂ with Hf₀.₅Zr₀.₅O₂ (started beside O184)", "note": "A cell of twice the area moves HSE06's energy of charge −2 by -0.71 eV, so the values aren't converged to better than that. In a cell of twice the area, charge −2 relaxed to other bonds, which is part of its change there."}, {"member": "1.1 Å into the amorphous Hf₀.₅Zr₀.₅O₂ from interface 3, the second interface of SiO₂ with Hf₀.₅Zr₀.₅O₂ (started beside O280)", "note": "In HSE06's charge −2 the added atom has displaced one of the stack's own, which leaves O162 as the interstitial. ", "HSE06": -1.6, "HISS": -1.36, "r²SCAN": -2.49}, {"member": "2.5 Å into the amorphous SiO₂ from interface 3, the second interface of SiO₂ with Hf₀.₅Zr₀.₅O₂ (started beside O145)", "note": "A cell of twice the area moves HSE06's energy of charge −1 by -0.18 eV, so the values aren't converged to better than that. In a cell of twice the area, charge −1 and −2 relaxed to other bonds, which is part of its change there.", "HSE06": -0.51, "HISS": -0.27, "r²SCAN": -1.3}, {"member": "2.6 Å into the amorphous SiO₂ from interface 4, the lower (001) face of Si under SiO₂ (started beside O223)", "note": "In HSE06's charge 0 and −1 the added atom has displaced one of the stack's own, which leaves O161 as the interstitial. A cell of twice the area moves HSE06's energy of charge −2 by -0.67 eV, so the values aren't converged to better than that. In a cell of twice the area, charge −1 relaxed to other bonds, which is part of its change there.", "HSE06": -0.22, "HISS": 0.11, "r²SCAN": -0.93}]}, {"quantity": "the level 0/−2, in eV over the valence edge of Si", "methods_and_checks": ["Plane-wave PAW DFT, with waves that fade out about a cutoff of 510 eV and end at 561, the one k-point (¼, ¼, ¼) and 0.01 eV of Gaussian smearing. The meta-GGA r²SCAN and the screened hybrid HSE06 each relaxed all the atoms, at a fixed lattice. Each cell is a periodic stack of 200 to 350 atoms or so, and a charge's images are corrected for in a model of layered dielectrics. Each charge has the lowest form that a search found near that site with the charge kept at the defect. Where a level lies outside the stack's gap, one of its charges is only metastable, and may lie several eV over a form that gives its carrier to the bands. A layer's band edges are calculated apart, in the same functional on a k-mesh, and lined up by the potential at its inner atoms. They are the bulk material's, and lack a thin layer's confinement, though a monolayer's are those of the lone sheet. A crystal's have r²SCAN's shift from spin–orbit coupling, which nothing else has, and a glass's lie in the tails of its bands. Against 10 measured levels of dangling bonds at Si and SiC under SiO₂, HSE06 was 0.58 eV off on average (28% of the gap). That failed our check, as it did no better between like cases than predicting no change. On Si its +1/0 levels were on average 0.31 eV too low (28%), and its 0/−1 levels 0.13 eV too high (12%). On SiC those of a C adatom over a second-layer C, which may not be the measured centre, were 2.01 eV too high (62%). Against 46 measured levels of main-group defects in bulk crystals, placed in the middle of such stacks' channels, HSE06 gave a value for 43, and was 0.13 eV off on average (7% of the gap). That missed our marks, but beat predicting no change between like cases. Against 24 measured levels of transition metals placed likewise, HSE06 was 0.18 eV off on average (13% of the gap). That passed our check. Against 9 measured levels in insulators, which are less surely assigned, HSE06 gave a value for 7, and was 0.54 eV off on average (8% of the insulator's calculated gap), mostly too low. That missed our marks, but beat predicting no change between like cases. Against 36 measured valence offsets at insulators, HSE06 was 0.73 eV off on average (36% of their size), mostly too low. That missed our marks, but beat predicting no change between like cases. HSE06's isotropic hyperfine couplings were a median of 22% from 9 measured ones. That missed our marks, but beat predicting no change between like cases."], "members": [{"member": "in charge 0, 1.9 Å into the amorphous Hf₀.₅Zr₀.₅O₂ from interface 3, the second interface of SiO₂ with Hf₀.₅Zr₀.₅O₂; in charge −2, 3.7 Å into the amorphous Hf₀.₅Zr₀.₅O₂ from interface 3, the second interface of SiO₂ with Hf₀.₅Zr₀.₅O₂ (started beside O159)", "note": "In HSE06 these atoms have left their sites in the clean stack, by up to 1.6 Å: in charge −2, O137. The energies and levels of such a charge include that rearrangement. In charge −2 the atoms ended in different forms in HSE06 and r²SCAN, so part of their difference is one of structure. In HSE06's charge −2 the stack has rebonded well beyond the defect, and an atom over 5 Å away has moved by over 1 Å. Its energy and levels include that rearrangement. In HSE06's charge −2 the added atom has displaced one of the stack's own, which leaves O137 as the interstitial. A cell of twice the area moves HSE06's energy of charge 0 by -0.21 eV and −2 by -0.24 eV, so the values aren't converged to better than that.", "HSE06": -1.62, "HISS": -1.53}, {"member": "in charge 0, 1.5 Å into the amorphous SiO₂ from interface 3, the second interface of SiO₂ with Hf₀.₅Zr₀.₅O₂; in charge −2, 2.5 Å into the amorphous SiO₂ from interface 3, the second interface of SiO₂ with Hf₀.₅Zr₀.₅O₂ (started beside O145)", "note": "A cell of twice the area moves HSE06's energy of charge −1 by -0.18 eV, so the values aren't converged to better than that. In a cell of twice the area, charge −1 and −2 relaxed to other bonds, which is part of its change there.", "HSE06": -0.76, "HISS": -0.62, "TASK": -1.19, "r²SCAN": -1.1}, {"member": "in charge 0, 0.1 Å into the Si from interface 4, the lower (001) face of Si under SiO₂; in charge −2, 2.6 Å into the amorphous SiO₂ from interface 4, the lower (001) face of Si under SiO₂ (started beside O223)", "note": "In HSE06's charge 0 and −1 the added atom has displaced one of the stack's own, which leaves O161 as the interstitial. A cell of twice the area moves HSE06's energy of charge −2 by -0.67 eV, so the values aren't converged to better than that. In a cell of twice the area, charge −1 relaxed to other bonds, which is part of its change there.", "HSE06": 1.98, "HISS": 2.31, "TASK": 2.02, "r²SCAN": 1.72}]}, {"quantity": "the formation energy of charge 0, in eV, with atoms exchanged with their elements", "methods_and_checks": ["Plane-wave PAW DFT, with waves that fade out about a cutoff of 510 eV and end at 561, the one k-point (¼, ¼, ¼) and 0.01 eV of Gaussian smearing. The meta-GGA r²SCAN and the screened hybrid HSE06 each relaxed all the atoms, at a fixed lattice. Each cell is a periodic stack of 200 to 350 atoms or so, and a charge's images are corrected for in a model of layered dielectrics. Each charge has the lowest form that a search found near that site with the charge kept at the defect. Where a level lies outside the stack's gap, one of its charges is only metastable, and may lie several eV over a form that gives its carrier to the bands. A layer's band edges are calculated apart, in the same functional on a k-mesh, and lined up by the potential at its inner atoms. They are the bulk material's, and lack a thin layer's confinement, though a monolayer's are those of the lone sheet. A crystal's have r²SCAN's shift from spin–orbit coupling, which nothing else has, and a glass's lie in the tails of its bands. Against 10 measured levels of dangling bonds at Si and SiC under SiO₂, HSE06 was 0.58 eV off on average (28% of the gap). That failed our check, as it did no better between like cases than predicting no change. On Si its +1/0 levels were on average 0.31 eV too low (28%), and its 0/−1 levels 0.13 eV too high (12%). On SiC those of a C adatom over a second-layer C, which may not be the measured centre, were 2.01 eV too high (62%). Against 46 measured levels of main-group defects in bulk crystals, placed in the middle of such stacks' channels, HSE06 gave a value for 43, and was 0.13 eV off on average (7% of the gap). That missed our marks, but beat predicting no change between like cases. Against 24 measured levels of transition metals placed likewise, HSE06 was 0.18 eV off on average (13% of the gap). That passed our check. Against 9 measured levels in insulators, which are less surely assigned, HSE06 gave a value for 7, and was 0.54 eV off on average (8% of the insulator's calculated gap), mostly too low. That missed our marks, but beat predicting no change between like cases. Against 36 measured valence offsets at insulators, HSE06 was 0.73 eV off on average (36% of their size), mostly too low. That missed our marks, but beat predicting no change between like cases. HSE06's isotropic hyperfine couplings were a median of 22% from 9 measured ones. That missed our marks, but beat predicting no change between like cases."], "members": [{"member": "1.9 Å into the amorphous Hf₀.₅Zr₀.₅O₂ from interface 3, the second interface of SiO₂ with Hf₀.₅Zr₀.₅O₂ (started beside O159)", "note": "In HSE06 these atoms have left their sites in the clean stack, by up to 1.6 Å: in charge −2, O137. The energies and levels of such a charge include that rearrangement. In charge −2 the atoms ended in different forms in HSE06 and r²SCAN, so part of their difference is one of structure. In HSE06's charge −2 the stack has rebonded well beyond the defect, and an atom over 5 Å away has moved by over 1 Å. Its energy and levels include that rearrangement. In HSE06's charge −2 the added atom has displaced one of the stack's own, which leaves O137 as the interstitial. A cell of twice the area moves HSE06's energy of charge 0 by -0.21 eV and −2 by -0.24 eV, so the values aren't converged to better than that.", "HSE06": 0.76, "HISS": 0.73, "r²SCAN": 0.61}, {"member": "1.5 Å into the amorphous SiO₂ from interface 3, the second interface of SiO₂ with Hf₀.₅Zr₀.₅O₂ (started beside O145)", "note": "A cell of twice the area moves HSE06's energy of charge −1 by -0.18 eV, so the values aren't converged to better than that. In a cell of twice the area, charge −1 and −2 relaxed to other bonds, which is part of its change there.", "HSE06": 1.01, "HISS": 0.97, "r²SCAN": 0.91}, {"member": "2.6 Å into the amorphous SiO₂ from interface 4, the lower (001) face of Si under SiO₂ (started beside O186)", "note": "A cell of twice the area moves HSE06's energy of charge 0 by -0.20 eV, so the values aren't converged to better than that.", "HSE06": 0.73, "HISS": 0.68, "r²SCAN": 0.69}, {"member": "0.1 Å into the Si from interface 4, the lower (001) face of Si under SiO₂ (started beside O223)", "note": "In HSE06's charge 0 and −1 the added atom has displaced one of the stack's own, which leaves O161 as the interstitial. A cell of twice the area moves HSE06's energy of charge −2 by -0.67 eV, so the values aren't converged to better than that. In a cell of twice the area, charge −1 relaxed to other bonds, which is part of its change there.", "HSE06": -4.17, "HISS": -4.51, "r²SCAN": -4.38}], "agreement": {"margin": 0.05, "all methods": {"on_each_member's_sign": {"agree": 4, "disagree": 0}, "on_each_pair's_order": {"agree": 5, "disagree": 0, "too_close_to_tell": 1}}, "HISS against HSE06": {"on_each_member's_sign": {"agree": 4, "disagree": 0}, "on_each_pair's_order": {"agree": 5, "disagree": 0, "too_close_to_tell": 1}, "mean_difference": -0.115, "mean_absolute_difference_as_percent_of_the_mean_size": 6.9, "mean_absolute_difference_in_changes_between_members_as_percent_of_their_mean_size": 6.0}, "r²SCAN against HSE06": {"on_each_member's_sign": {"agree": 4, "disagree": 0}, "on_each_pair's_order": {"agree": 5, "disagree": 0, "too_close_to_tell": 1}, "mean_difference": -0.125, "mean_absolute_difference_as_percent_of_the_mean_size": 7.5, "mean_absolute_difference_in_changes_between_members_as_percent_of_their_mean_size": 3.6}}}, {"quantity": "the level 0/−1, in eV over the valence edge of Si", "methods_and_checks": ["Plane-wave PAW DFT, with waves that fade out about a cutoff of 510 eV and end at 561, the one k-point (¼, ¼, ¼) and 0.01 eV of Gaussian smearing. The meta-GGA r²SCAN and the screened hybrid HSE06 each relaxed all the atoms, at a fixed lattice. Each cell is a periodic stack of 200 to 350 atoms or so, and a charge's images are corrected for in a model of layered dielectrics. Each charge has the lowest form that a search found near that site with the charge kept at the defect. Where a level lies outside the stack's gap, one of its charges is only metastable, and may lie several eV over a form that gives its carrier to the bands. A layer's band edges are calculated apart, in the same functional on a k-mesh, and lined up by the potential at its inner atoms. They are the bulk material's, and lack a thin layer's confinement, though a monolayer's are those of the lone sheet. A crystal's have r²SCAN's shift from spin–orbit coupling, which nothing else has, and a glass's lie in the tails of its bands. Against 10 measured levels of dangling bonds at Si and SiC under SiO₂, HSE06 was 0.58 eV off on average (28% of the gap). That failed our check, as it did no better between like cases than predicting no change. On Si its +1/0 levels were on average 0.31 eV too low (28%), and its 0/−1 levels 0.13 eV too high (12%). On SiC those of a C adatom over a second-layer C, which may not be the measured centre, were 2.01 eV too high (62%). Against 46 measured levels of main-group defects in bulk crystals, placed in the middle of such stacks' channels, HSE06 gave a value for 43, and was 0.13 eV off on average (7% of the gap). That missed our marks, but beat predicting no change between like cases. Against 24 measured levels of transition metals placed likewise, HSE06 was 0.18 eV off on average (13% of the gap). That passed our check. Against 9 measured levels in insulators, which are less surely assigned, HSE06 gave a value for 7, and was 0.54 eV off on average (8% of the insulator's calculated gap), mostly too low. That missed our marks, but beat predicting no change between like cases. Against 36 measured valence offsets at insulators, HSE06 was 0.73 eV off on average (36% of their size), mostly too low. That missed our marks, but beat predicting no change between like cases. HSE06's isotropic hyperfine couplings were a median of 22% from 9 measured ones. That missed our marks, but beat predicting no change between like cases."], "members": [{"member": "in charge 0, 1.5 Å into the amorphous SiO₂ from interface 3, the second interface of SiO₂ with Hf₀.₅Zr₀.₅O₂; in charge −1, 1.9 Å into the amorphous SiO₂ from interface 3, the second interface of SiO₂ with Hf₀.₅Zr₀.₅O₂ (started beside O145)", "note": "In HSE06 these two charges are never the lowest together. A cell of twice the area moves HSE06's energy of charge −1 by -0.18 eV, so the values aren't converged to better than that. In a cell of twice the area, charge −1 and −2 relaxed to other bonds, which is part of its change there.", "HSE06": -0.24, "HISS": 0.04, "TASK": -1.08, "r²SCAN": -0.77}, {"member": "in charge 0, 0.1 Å into the Si from interface 4, the lower (001) face of Si under SiO₂; in charge −1, 0.5 Å into the amorphous SiO₂ from interface 4, the lower (001) face of Si under SiO₂ (started beside O223)", "note": "In HSE06 these two charges are never the lowest together. In HSE06's charge 0 and −1 the added atom has displaced one of the stack's own, which leaves O161 as the interstitial. A cell of twice the area moves HSE06's energy of charge −2 by -0.67 eV, so the values aren't converged to better than that. In a cell of twice the area, charge −1 relaxed to other bonds, which is part of its change there.", "HSE06": 2.14, "HISS": 2.45, "TASK": 2.0, "r²SCAN": 1.8}], "agreement": {"margin": 0.05, "HISS against HSE06": {"on_each_member's_sign": {"agree": 1, "disagree": 0, "too_close_to_tell": 1}, "on_each_pair's_order": {"agree": 1, "disagree": 0}, "mean_difference": 0.295, "mean_absolute_difference_as_percent_of_the_mean_size": 24.8, "mean_absolute_difference_in_changes_between_members_as_percent_of_their_mean_size": 1.3}, "TASK against HSE06": {"on_each_member's_sign": {"agree": 2, "disagree": 0}, "on_each_pair's_order": {"agree": 1, "disagree": 0}, "mean_difference": -0.49, "mean_absolute_difference_as_percent_of_the_mean_size": 41.2, "mean_absolute_difference_in_changes_between_members_as_percent_of_their_mean_size": 29.4}, "r²SCAN against HSE06": {"on_each_member's_sign": {"agree": 2, "disagree": 0}, "on_each_pair's_order": {"agree": 1, "disagree": 0}, "mean_difference": -0.435, "mean_absolute_difference_as_percent_of_the_mean_size": 36.6, "mean_absolute_difference_in_changes_between_members_as_percent_of_their_mean_size": 8.0}}}, {"quantity": "the formation energy of charge −1, in eV, with atoms exchanged with their elements and the Fermi level at the valence edge of Si", "methods_and_checks": ["Plane-wave PAW DFT, with waves that fade out about a cutoff of 510 eV and end at 561, the one k-point (¼, ¼, ¼) and 0.01 eV of Gaussian smearing. The meta-GGA r²SCAN and the screened hybrid HSE06 each relaxed all the atoms, at a fixed lattice. Each cell is a periodic stack of 200 to 350 atoms or so, and a charge's images are corrected for in a model of layered dielectrics. Each charge has the lowest form that a search found near that site with the charge kept at the defect. Where a level lies outside the stack's gap, one of its charges is only metastable, and may lie several eV over a form that gives its carrier to the bands. A layer's band edges are calculated apart, in the same functional on a k-mesh, and lined up by the potential at its inner atoms. They are the bulk material's, and lack a thin layer's confinement, though a monolayer's are those of the lone sheet. A crystal's have r²SCAN's shift from spin–orbit coupling, which nothing else has, and a glass's lie in the tails of its bands. Against 10 measured levels of dangling bonds at Si and SiC under SiO₂, HSE06 was 0.58 eV off on average (28% of the gap). That failed our check, as it did no better between like cases than predicting no change. On Si its +1/0 levels were on average 0.31 eV too low (28%), and its 0/−1 levels 0.13 eV too high (12%). On SiC those of a C adatom over a second-layer C, which may not be the measured centre, were 2.01 eV too high (62%). Against 46 measured levels of main-group defects in bulk crystals, placed in the middle of such stacks' channels, HSE06 gave a value for 43, and was 0.13 eV off on average (7% of the gap). That missed our marks, but beat predicting no change between like cases. Against 24 measured levels of transition metals placed likewise, HSE06 was 0.18 eV off on average (13% of the gap). That passed our check. Against 9 measured levels in insulators, which are less surely assigned, HSE06 gave a value for 7, and was 0.54 eV off on average (8% of the insulator's calculated gap), mostly too low. That missed our marks, but beat predicting no change between like cases. Against 36 measured valence offsets at insulators, HSE06 was 0.73 eV off on average (36% of their size), mostly too low. That missed our marks, but beat predicting no change between like cases. HSE06's isotropic hyperfine couplings were a median of 22% from 9 measured ones. That missed our marks, but beat predicting no change between like cases."], "members": [{"member": "1.9 Å into the amorphous SiO₂ from interface 3, the second interface of SiO₂ with Hf₀.₅Zr₀.₅O₂ (started beside O145)", "note": "A cell of twice the area moves HSE06's energy of charge −1 by -0.18 eV, so the values aren't converged to better than that. In a cell of twice the area, charge −1 and −2 relaxed to other bonds, which is part of its change there.", "HSE06": 0.76, "HISS": 1.01, "r²SCAN": 0.14}, {"member": "0.5 Å into the amorphous SiO₂ from interface 4, the lower (001) face of Si under SiO₂ (started beside O223)", "note": "In HSE06's charge 0 and −1 the added atom has displaced one of the stack's own, which leaves O161 as the interstitial. A cell of twice the area moves HSE06's energy of charge −2 by -0.67 eV, so the values aren't converged to better than that. In a cell of twice the area, charge −1 relaxed to other bonds, which is part of its change there.", "HSE06": -2.03, "HISS": -2.06, "r²SCAN": -2.57}], "agreement": {"margin": 0.05, "all methods": {"on_each_member's_sign": {"agree": 2, "disagree": 0}, "on_each_pair's_order": {"agree": 1, "disagree": 0}}, "HISS against HSE06": {"on_each_member's_sign": {"agree": 2, "disagree": 0}, "on_each_pair's_order": {"agree": 1, "disagree": 0}, "mean_difference": 0.11, "mean_absolute_difference_as_percent_of_the_mean_size": 10.0, "mean_absolute_difference_in_changes_between_members_as_percent_of_their_mean_size": 10.0}, "r²SCAN against HSE06": {"on_each_member's_sign": {"agree": 2, "disagree": 0}, "on_each_pair's_order": {"agree": 1, "disagree": 0}, "mean_difference": -0.58, "mean_absolute_difference_as_percent_of_the_mean_size": 41.6, "mean_absolute_difference_in_changes_between_members_as_percent_of_their_mean_size": 2.9}}}, {"quantity": "the level −1/−2, in eV over the valence edge of Si", "methods_and_checks": ["Plane-wave PAW DFT, with waves that fade out about a cutoff of 510 eV and end at 561, the one k-point (¼, ¼, ¼) and 0.01 eV of Gaussian smearing. The meta-GGA r²SCAN and the screened hybrid HSE06 each relaxed all the atoms, at a fixed lattice. Each cell is a periodic stack of 200 to 350 atoms or so, and a charge's images are corrected for in a model of layered dielectrics. Each charge has the lowest form that a search found near that site with the charge kept at the defect. Where a level lies outside the stack's gap, one of its charges is only metastable, and may lie several eV over a form that gives its carrier to the bands. A layer's band edges are calculated apart, in the same functional on a k-mesh, and lined up by the potential at its inner atoms. They are the bulk material's, and lack a thin layer's confinement, though a monolayer's are those of the lone sheet. A crystal's have r²SCAN's shift from spin–orbit coupling, which nothing else has, and a glass's lie in the tails of its bands. Against 10 measured levels of dangling bonds at Si and SiC under SiO₂, HSE06 was 0.58 eV off on average (28% of the gap). That failed our check, as it did no better between like cases than predicting no change. On Si its +1/0 levels were on average 0.31 eV too low (28%), and its 0/−1 levels 0.13 eV too high (12%). On SiC those of a C adatom over a second-layer C, which may not be the measured centre, were 2.01 eV too high (62%). Against 46 measured levels of main-group defects in bulk crystals, placed in the middle of such stacks' channels, HSE06 gave a value for 43, and was 0.13 eV off on average (7% of the gap). That missed our marks, but beat predicting no change between like cases. Against 24 measured levels of transition metals placed likewise, HSE06 was 0.18 eV off on average (13% of the gap). That passed our check. Against 9 measured levels in insulators, which are less surely assigned, HSE06 gave a value for 7, and was 0.54 eV off on average (8% of the insulator's calculated gap), mostly too low. That missed our marks, but beat predicting no change between like cases. Against 36 measured valence offsets at insulators, HSE06 was 0.73 eV off on average (36% of their size), mostly too low. That missed our marks, but beat predicting no change between like cases. HSE06's isotropic hyperfine couplings were a median of 22% from 9 measured ones. That missed our marks, but beat predicting no change between like cases."], "members": [{"member": "in charge −1, 1.9 Å into the amorphous SiO₂ from interface 3, the second interface of SiO₂ with Hf₀.₅Zr₀.₅O₂; in charge −2, 2.5 Å into the amorphous SiO₂ from interface 3, the second interface of SiO₂ with Hf₀.₅Zr₀.₅O₂ (started beside O145)", "note": "In HSE06 these two charges are never the lowest together. A cell of twice the area moves HSE06's energy of charge −1 by -0.18 eV, so the values aren't converged to better than that. In a cell of twice the area, charge −1 and −2 relaxed to other bonds, which is part of its change there.", "HSE06": -1.27, "HISS": -1.28, "TASK": -1.3, "r²SCAN": -1.44}, {"member": "in charge −1, 0.5 Å into the amorphous SiO₂ from interface 4, the lower (001) face of Si under SiO₂; in charge −2, 2.6 Å into the amorphous SiO₂ from interface 4, the lower (001) face of Si under SiO₂ (started beside O223)", "note": "In HSE06 these two charges are never the lowest together. In HSE06's charge 0 and −1 the added atom has displaced one of the stack's own, which leaves O161 as the interstitial. A cell of twice the area moves HSE06's energy of charge −2 by -0.67 eV, so the values aren't converged to better than that. In a cell of twice the area, charge −1 relaxed to other bonds, which is part of its change there.", "HSE06": 1.81, "HISS": 2.17, "TASK": 2.04, "r²SCAN": 1.64}], "agreement": {"margin": 0.05, "HISS against HSE06": {"on_each_member's_sign": {"agree": 2, "disagree": 0}, "on_each_pair's_order": {"agree": 1, "disagree": 0}, "mean_difference": 0.175, "mean_absolute_difference_as_percent_of_the_mean_size": 12.0, "mean_absolute_difference_in_changes_between_members_as_percent_of_their_mean_size": 12.0}, "TASK against HSE06": {"on_each_member's_sign": {"agree": 2, "disagree": 0}, "on_each_pair's_order": {"agree": 1, "disagree": 0}, "mean_difference": 0.1, "mean_absolute_difference_as_percent_of_the_mean_size": 8.4, "mean_absolute_difference_in_changes_between_members_as_percent_of_their_mean_size": 8.4}, "r²SCAN against HSE06": {"on_each_member's_sign": {"agree": 2, "disagree": 0}, "on_each_pair's_order": {"agree": 1, "disagree": 0}, "mean_difference": -0.17, "mean_absolute_difference_as_percent_of_the_mean_size": 11.0, "mean_absolute_difference_in_changes_between_members_as_percent_of_their_mean_size": 0.0}}}]}